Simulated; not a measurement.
{"material": "amorphous Ti₀.₈Y₀.₂O₁.₉ on monolayer MoS₂", "family": "amorphous insulators on monolayer channels", "design": {"channel": "MoS2", "host": "Ti", "guest": "Y", "share": 0.2, "nitrogen": 0}, "what": "one periodic stack of amorphous Ti₀.₈Y₀.₂O₁.₉ and monolayer MoS₂, with two interfaces", "formula": "Mo12Ti32Y8H8O80S24", "method": "A stack is periodic, with one perfect trigonal prismatic sheet of 12 formula units between the two faces of a film of the insulator. The film was melted and quenched alone by the learned potential PET-MAD, with every mass set to 25 u, and four hydrogens on each face, which extra anions balance (two H₂O in an oxide). Restraints kept it within 21 Å, the anions apart, and each hydrogen on an anion near its face. That potential, with D3's dispersion, laid the sheet on the film and set the stack's height. Then r²SCAN+rVV10 relaxed its atoms for up to about eight steps at Γ, and r²SCAN at one other k-point lined up the sheet and the film's middle by the potentials at their atoms. The insulator's edges are medians over 6 cells of the glass alone, which PET-MAD quenched and r²SCAN relaxed. They are from PBE0 with 1/ε∞ of exact exchange, in one snapshot of PET-MAD's zero-point and 300 K vibrations. The sheet is cut from the 2H crystal, as r²SCAN+rVV10 relaxes that. Its edges are the free sheet's in HSE06, each moved as spin–orbit coupling moves r²SCAN's. The code is our DFT code, but for the crystal, the spin–orbit shifts and the glass's ε∞, which are VASP's.", "check_against_measurements": {"summary": "This method failed its check, against 20 barriers for holes by photoemission on MoS₂ and WS₂ of one or more layers. A change of insulator was 1.31 eV off (root mean square), where 0.5 was allowed and predicting no change gives 1.28. The values were 1.0 eV off, and the worst, one each of TiO₂ and ZnO, 2.5 eV. Three changes of channel on silica were 0.95 eV off, against 0.57. Six conduction edges by internal photoemission were from 0.4 eV too low to 1.4 eV too high. These figures are from before hydrogen was tethered to the anions in the melt. The channel's gap, which the barrier for electrons subtracts, is unchecked, as are the density, the permittivity and the bonds.", "properties": {}}, "caveats": ["The barriers rest on the dipoles of the film's faces, which the potential and the assumed amount of hydrogen set, and the standard errors leave that out. The potential feels no long-range field, and nothing keeps a film unpolarised. So a stack's barriers are for the film's middle, between faces whose own can differ by 2 eV. An insulator that is grown on a sheet may meet it quite differently, and its screening of the sheet's gap isn't included.", "A stack has a gap if r²SCAN gives it over 0.3 eV at its one k-point. The others are averaged in, and the mean is unsound if they are the majority.", "By our own rule, a cell is partly crystallised if its cations' strongest Bragg peak is over half a perfect crystal's. Glassy ones have 0.15 to 0.4 of it, and some lie between.", "The hybrid's gaps of these glasses can miss those of real films by about 2 eV either way. Silica's is 9.9 eV against a measured 8.9 (Afanas'ev and Stesmans, 2000).", "The quick quench leaves defects in some films, such as molecules of water, or silicon with under four anions."], "against_photoemission": "This very pair wasn't compared. In the check's TiO₂ on monolayer MoS₂, the barrier for holes is within 0.1 eV of one group's measured value. In the check's TiO₂ on multilayer MoS₂, the barrier for holes is 2.49 eV above one group's measured value. Those two groups' measurements conflict by about 2.5 eV, once the calculated change with thickness is allowed for. This design may miss by another amount.", "this_stack": {"electron_barrier_ev": 0.732, "hole_barrier_ev": 2.102, "r2scan_gap_at_one_k_point_ev": 1.861}, "mean_of_all_stacks": {"electron_barrier_ev": 1.047, "hole_barrier_ev": 1.788, "percent_with_a_gap": 100.0}, "partly_crystallised": false, "strongest_bragg_peak_of_the_cations": 0.227, "closest_pair_across_without_hydrogen": {"atoms": "S–O", "angstrom": 2.97}, "hydrogens_on_no_anion": 0, "oxygens_with_two_or_more_hydrogens": 0, "quench_ps": 14.7, "structure_from_learned_potential": {"lattice_angstrom": [[11.0, 0.0, 0.0], [-5.5, 9.526, 0.0], [0.0, 0.0, 23.253]], "sites_fractional": [["Mo", 0.1824, 0.6827, 0.0663], ["S", 0.8482, 0.3468, 0.0005], ["S", 0.8497, 0.3475, 0.1325], ["Mo", 0.3484, 0.0157, 0.0666], ["S", 0.0163, 0.6827, 0.9995], ["S", 0.0172, 0.6833, 0.1334], ["Mo", 0.1834, 0.183, 0.0659], ["S", 0.8496, 0.8516, 0.0005], ["S", 0.8496, 0.8499, 0.1339], ["Mo", 0.3492, 0.5158, 0.0655], ["S", 0.0163, 0.1816, 0.9996], ["S", 0.0189, 0.1847, 0.1329], ["Mo", 0.5152, 0.8495, 0.066], ["S", 0.1821, 0.5165, 0.999], ["S", 0.1837, 0.5167, 0.1328], ["Mo", 0.5153, 0.3492, 0.0662], ["S", 0.1824, 0.0152, 0.9995], ["S", 0.1827, 0.017, 0.1333], ["Mo", 0.6837, 0.6843, 0.0665], ["S", 0.3494, 0.349, 0.9987], ["S", 0.3493, 0.3502, 0.1329], ["Mo", 0.8498, 0.017, 0.0672], ["S", 0.5171, 0.6835, 0.9989], ["S", 0.5163, 0.6832, 0.132], ["Mo", 0.6806, 0.1811, 0.0667], ["S", 0.3481, 0.8494, 0.9994], ["S", 0.3486, 0.8492, 0.1331], ["Mo", 0.8512, 0.5166, 0.0665], ["S", 0.5147, 0.1822, 0.9999], ["S", 0.5147, 0.1832, 0.1334], ["Mo", 0.0162, 0.8492, 0.0666], ["S", 0.6854, 0.5183, 0.0001], ["S", 0.683, 0.5164, 0.1332], ["Mo", 0.0175, 0.3489, 0.0661], ["S", 0.6829, 0.0164, 0.9996], ["S", 0.6812, 0.0155, 0.1336], ["O", 0.4249, 0.7267, 0.7689], ["Ti", 0.6784, 0.3854, 0.608], ["O", 0.7098, 0.0778, 0.4575], ["Y", 0.787, 0.5312, 0.3248], ["Ti", 0.1934, 0.0735, 0.7549], ["Ti", 0.9342, 0.3913, 0.5354], ["O", 0.9444, 0.9651, 0.6423], ["Ti", 0.7974, 0.3012, 0.862], ["Ti", 0.8536, 0.3326, 0.4127], ["O", 0.7944, 0.3759, 0.4864], ["O", 0.117, 0.5282, 0.5632], ["O", 0.3058, 0.2763, 0.7219], ["O", 0.964, 0.7342, 0.3602], ["O", 0.9799, 0.1355, 0.4152], ["O", 0.0098, 0.9983, 0.32], ["O", 0.9088, 0.8746, 0.4471], ["O", 0.202, 0.7766, 0.6023], ["Y", 0.4133, 0.4125, 0.8052], ["O", 0.2317, 0.3814, 0.4042], ["O", 0.8241, 0.0972, 0.6677], ["O", 0.0001, 0.3455, 0.4705], ["O", 0.6311, 0.1983, 0.5675], ["O", 0.4961, 0.0166, 0.384], ["Y", 0.3761, 0.277, 0.5432], ["Ti", 0.5828, 0.7362, 0.3086], ["O", 0.602, 0.1869, 0.8725], ["O", 0.486, 0.2756, 0.6264], ["O", 0.4899, 0.0109, 0.6522], ["O", 0.4927, 0.0327, 0.7679], ["Ti", 0.4072, 0.3787, 0.3518], ["Ti", 0.6416, 0.4078, 0.4551], ["O", 0.9643, 0.5128, 0.7031], ["O", 0.1291, 0.27, 0.6096], ["O", 0.2745, 0.7916, 0.7096], ["O", 0.0259, 0.077, 0.7565], ["Ti", 0.3014, 0.963, 0.6301], ["Ti", 0.8554, 0.9841, 0.7213], ["O", 0.7526, 0.3, 0.7844], ["O", 0.2236, 0.4478, 0.7942], ["Ti", 0.7723, 0.4303, 0.729], ["O", 0.9643, 0.4886, 0.3786], ["Y", 0.4209, 0.5843, 0.4579], ["Ti", 0.1385, 0.2758, 0.4621], ["Ti", 0.6829, 0.1205, 0.6291], ["O", 0.6091, 0.9152, 0.3003], ["O", 0.8161, 0.1975, 0.3526], ["O", 0.5433, 0.8056, 0.667], ["O", 0.102, 0.7292, 0.4927], ["Ti", 0.4623, 0.386, 0.6831], ["O", 0.2385, 0.0219, 0.6876], ["O", 0.9399, 0.2587, 0.8681], ["Y", 0.0968, 0.9312, 0.5026], ["O", 0.1262, 0.632, 0.7917], ["O", 0.6899, 0.3479, 0.3894], ["O", 0.2807, 0.6655, 0.4548], ["O", 0.198, 0.5383, 0.6664], ["O", 0.2737, 0.3666, 0.3], ["O", 0.0958, 0.4342, 0.2732], ["O", 0.2198, 0.9384, 0.4207], ["O", 0.7236, 0.2864, 0.6673], ["O", 0.6948, 0.9295, 0.7617], ["O", 0.9472, 0.0586, 0.5282], ["O", 0.2698, 0.4089, 0.5188], ["O", 0.5664, 0.3539, 0.7534], ["O", 0.7542, 0.5966, 0.4495], ["Ti", 0.959, 0.1275, 0.6019], ["O", 0.4053, 0.9129, 0.5171], ["O", 0.2648, 0.0457, 0.5713], ["O", 0.6301, 0.7438, 0.5014], ["O", 0.4506, 0.6518, 0.2537], ["O", 0.3878, 0.6649, 0.5643], ["O", 0.5626, 0.4534, 0.3134], ["O", 0.4782, 0.4126, 0.4389], ["O", 0.9203, 0.8039, 0.8867], ["O", 0.6056, 0.6442, 0.82], ["Ti", 0.66, 0.021, 0.3648], ["O", 0.1024, 0.8825, 0.7792], ["O", 0.2564, 0.6827, 0.3263], ["Ti", 0.0557, 0.5987, 0.6342], ["Ti", 0.8425, 0.0033, 0.4578], ["Y", 0.1423, 0.7101, 0.3954], ["O", 0.3626, 0.1938, 0.3567], ["Ti", 0.2475, 0.7236, 0.5232], ["Ti", 0.2399, 0.6033, 0.7472], ["Ti", 0.386, 0.0887, 0.4083], ["O", 0.8488, 0.5967, 0.7771], ["O", 0.844, 0.4652, 0.8875], ["Ti", 0.2889, 0.5557, 0.2975], ["Ti", 0.8621, 0.7735, 0.6395], ["O", 0.8762, 0.2383, 0.58], ["Y", 0.0393, 0.229, 0.3183], ["O", 0.9095, 0.7707, 0.559], ["O", 0.9982, 0.7352, 0.6692], ["O", 0.6272, 0.4628, 0.5404], ["O", 0.7287, 0.8996, 0.3902], ["O", 0.3393, 0.1618, 0.8114], ["Ti", 0.0329, 0.7099, 0.752], ["Ti", 0.605, 0.7248, 0.7544], ["O", 0.9174, 0.0965, 0.2488], ["Ti", 0.8919, 0.8459, 0.3645], ["Ti", 0.7394, 0.6699, 0.5205], ["Ti", 0.5675, 0.7834, 0.5916], ["Ti", 0.4605, 0.886, 0.7209], ["Ti", 0.2558, 0.4721, 0.5998], ["O", 0.4906, 0.5468, 0.7227], ["O", 0.6821, 0.7052, 0.6031], ["Ti", 0.5265, 0.1892, 0.8031], ["O", 0.7015, 0.5068, 0.6659], ["O", 0.7834, 0.7847, 0.7142], ["O", 0.2118, 0.1606, 0.4777], ["O", 0.4, 0.4488, 0.6174], ["O", 0.4529, 0.6128, 0.3613], ["Ti", 0.5706, 0.0662, 0.5083], ["Y", 0.765, 0.6066, 0.8659], ["O", 0.7504, 0.7315, 0.3117], ["O", 0.8871, 0.4942, 0.2564], ["O", 0.4949, 0.1848, 0.4767], ["O", 0.8872, 0.4985, 0.5912], ["O", 0.5399, 0.4109, 0.8778], ["O", 0.6466, 0.9731, 0.5699], ["H", 0.8206, 0.0614, 0.2391], ["H", 0.8641, 0.4692, 0.2169], ["H", 0.027, 0.4673, 0.269], ["H", 0.9609, 0.9979, 0.2827], ["H", 0.0032, 0.8937, 0.8832], ["H", 0.9923, 0.2627, 0.902], ["H", 0.5283, 0.3331, 0.9008], ["H", 0.1325, 0.3929, 0.8126]]}, "structure_after_r2scan": {"lattice_angstrom": [[11.0, 0.0, 0.0], [-5.5, 9.526, 0.0], [0.0, 0.0, 23.253]], "sites_fractional": [["Mo", 0.2679, 0.7665, 0.0664], ["S", 0.9384, 0.4335, 0.9993], ["S", 0.9359, 0.4333, 0.1324], ["Mo", 0.4347, 0.0991, 0.0666], ["S", 0.1021, 0.7669, 0.9986], ["S", 0.1005, 0.7657, 0.1333], ["Mo", 0.2685, 0.2663, 0.0671], ["S", 0.9356, 0.9345, 0.9988], ["S", 0.9347, 0.9328, 0.1333], ["Mo", 0.4355, 0.6005, 0.0674], ["S", 0.1031, 0.2666, 0.9995], ["S", 0.1015, 0.2658, 0.1341], ["Mo", 0.6006, 0.9325, 0.0656], ["S", 0.2693, 0.5999, 0.9996], ["S", 0.2681, 0.6002, 0.1341], ["Mo", 0.6005, 0.4327, 0.067], ["S", 0.2687, 0.1003, 0.9993], ["S", 0.2679, 0.0985, 0.1339], ["Mo", 0.7686, 0.7675, 0.0655], ["S", 0.4339, 0.4337, 0.0005], ["S", 0.4349, 0.4333, 0.1348], ["Mo", 0.9353, 0.0999, 0.0664], ["S", 0.6004, 0.7655, 0.9987], ["S", 0.6038, 0.7685, 0.1334], ["Mo", 0.7686, 0.2675, 0.0657], ["S", 0.4338, 0.9329, 0.9989], ["S", 0.4349, 0.9324, 0.1335], ["Mo", 0.9356, 0.5999, 0.0654], ["S", 0.6004, 0.2667, 0.9998], ["S", 0.6021, 0.2663, 0.1338], ["Mo", 0.1013, 0.9328, 0.0661], ["S", 0.7657, 0.5978, 0.9991], ["S", 0.7693, 0.6011, 0.133], ["Mo", 0.103, 0.433, 0.0667], ["S", 0.7681, 0.1002, 0.9987], ["S", 0.7667, 0.0998, 0.1321], ["O", 0.3916, 0.6917, 0.7693], ["Ti", 0.6476, 0.3435, 0.6083], ["O", 0.6907, 0.0581, 0.4644], ["Y", 0.7657, 0.519, 0.325], ["Ti", 0.1743, 0.0427, 0.7525], ["Ti", 0.9087, 0.3658, 0.5365], ["O", 0.9267, 0.9407, 0.6425], ["Ti", 0.7687, 0.2597, 0.8589], ["Ti", 0.8342, 0.324, 0.4134], ["O", 0.7688, 0.3531, 0.4876], ["O", 0.0926, 0.507, 0.5638], ["O", 0.285, 0.2438, 0.7208], ["O", 0.9473, 0.7244, 0.3552], ["O", 0.9594, 0.1202, 0.4137], ["O", 0.9937, 0.9948, 0.3166], ["O", 0.8831, 0.8582, 0.4411], ["O", 0.1758, 0.7577, 0.6031], ["Y", 0.393, 0.3793, 0.806], ["O", 0.2059, 0.3689, 0.4017], ["O", 0.8047, 0.072, 0.6691], ["O", 0.9801, 0.3295, 0.4699], ["O", 0.6049, 0.1612, 0.5649], ["O", 0.4749, 0.0254, 0.4118], ["Y", 0.3424, 0.2546, 0.5471], ["Ti", 0.5615, 0.7408, 0.3135], ["O", 0.5731, 0.1466, 0.8691], ["O", 0.4544, 0.2388, 0.6257], ["O", 0.4608, 0.9705, 0.649], ["O", 0.458, 0.9887, 0.7646], ["Ti", 0.3928, 0.3728, 0.3464], ["Ti", 0.6161, 0.3909, 0.4561], ["O", 0.9411, 0.4787, 0.7024], ["O", 0.1072, 0.2427, 0.6064], ["O", 0.2216, 0.7358, 0.7114], ["O", 0.0078, 0.0456, 0.756], ["Ti", 0.2829, 0.9488, 0.6215], ["Ti", 0.8338, 0.9588, 0.7228], ["O", 0.7265, 0.2602, 0.7816], ["O", 0.1989, 0.4072, 0.7975], ["Ti", 0.746, 0.3959, 0.7283], ["O", 0.9465, 0.4799, 0.3792], ["Y", 0.3971, 0.566, 0.4564], ["Ti", 0.1174, 0.2606, 0.4584], ["Ti", 0.6548, 0.0801, 0.6258], ["O", 0.5551, 0.9081, 0.3121], ["O", 0.7881, 0.1819, 0.3573], ["O", 0.5144, 0.7704, 0.6727], ["O", 0.0802, 0.7105, 0.4925], ["Ti", 0.4412, 0.361, 0.683], ["O", 0.2211, 0.9872, 0.685], ["O", 0.9193, 0.2279, 0.8656], ["Y", 0.0592, 0.9042, 0.5015], ["O", 0.0918, 0.5857, 0.7959], ["O", 0.6708, 0.3381, 0.3902], ["O", 0.2705, 0.6629, 0.4553], ["O", 0.1738, 0.5029, 0.6674], ["O", 0.2548, 0.362, 0.2968], ["O", 0.0766, 0.4275, 0.2697], ["O", 0.186, 0.9207, 0.4192], ["O", 0.6952, 0.2499, 0.666], ["O", 0.6825, 0.9013, 0.7685], ["O", 0.9329, 0.0351, 0.526], ["O", 0.2458, 0.3862, 0.5162], ["O", 0.5428, 0.3189, 0.7538], ["O", 0.7359, 0.579, 0.4552], ["Ti", 0.9356, 0.0997, 0.6012], ["O", 0.3788, 0.9011, 0.5252], ["O", 0.2235, 0.026, 0.5677], ["O", 0.595, 0.7059, 0.5065], ["O", 0.4431, 0.6585, 0.254], ["O", 0.3581, 0.6414, 0.5673], ["O", 0.543, 0.434, 0.3066], ["O", 0.4618, 0.4033, 0.4301], ["O", 0.9074, 0.7688, 0.8868], ["O", 0.5838, 0.6158, 0.8206], ["Ti", 0.625, 0.0133, 0.375], ["O", 0.085, 0.852, 0.7787], ["O", 0.2406, 0.6676, 0.3281], ["Ti", 0.0305, 0.5731, 0.6357], ["Ti", 0.8212, 0.9882, 0.4568], ["Y", 0.1247, 0.6986, 0.3953], ["O", 0.3296, 0.1794, 0.3536], ["Ti", 0.2253, 0.706, 0.5252], ["Ti", 0.2056, 0.5586, 0.7512], ["Ti", 0.3276, 0.0949, 0.4177], ["O", 0.8263, 0.5625, 0.7758], ["O", 0.8069, 0.4193, 0.8862], ["Ti", 0.2725, 0.5482, 0.2919], ["Ti", 0.8417, 0.7505, 0.6415], ["O", 0.8526, 0.2092, 0.5787], ["Y", 0.018, 0.2231, 0.3166], ["O", 0.8821, 0.7459, 0.5596], ["O", 0.9689, 0.7018, 0.6708], ["O", 0.5964, 0.4326, 0.5421], ["O", 0.6945, 0.8875, 0.3919], ["O", 0.3165, 0.1279, 0.8099], ["Ti", 0.0155, 0.6785, 0.7531], ["Ti", 0.5806, 0.7008, 0.7564], ["O", 0.9029, 0.0985, 0.2469], ["Ti", 0.8771, 0.8374, 0.36], ["Ti", 0.7061, 0.6352, 0.527], ["Ti", 0.5426, 0.748, 0.5958], ["Ti", 0.4109, 0.8403, 0.7174], ["Ti", 0.2305, 0.45, 0.6007], ["O", 0.4687, 0.5156, 0.7248], ["O", 0.656, 0.6698, 0.6083], ["Ti", 0.5, 0.15, 0.7998], ["O", 0.6693, 0.4658, 0.6666], ["O", 0.7576, 0.7581, 0.7138], ["O", 0.2023, 0.1432, 0.4676], ["O", 0.3765, 0.4257, 0.618], ["O", 0.4339, 0.5957, 0.3596], ["Ti", 0.5275, 0.0532, 0.4956], ["Y", 0.7447, 0.5754, 0.8651], ["O", 0.725, 0.7242, 0.3135], ["O", 0.8602, 0.474, 0.2577], ["O", 0.4629, 0.1869, 0.4831], ["O", 0.8607, 0.4692, 0.5925], ["O", 0.5213, 0.3802, 0.8778], ["O", 0.6435, 0.9328, 0.578], ["H", 0.8368, 0.0929, 0.2185], ["H", 0.8284, 0.4367, 0.2199], ["H", 0.0061, 0.4584, 0.2658], ["H", 0.9545, 0.9907, 0.2774], ["H", 0.9955, 0.8511, 0.879], ["H", 0.961, 0.209, 0.8983], ["H", 0.5182, 0.3021, 0.8983], ["H", 0.1101, 0.3533, 0.8182]]}, "definitions": "The barrier for holes is the channel's valence edge less the insulator's, and that for electrons is the insulator's conduction edge less the channel's. By our own rule, the glass's valence edge passes over one filled level for every 20 anions, which in oxides usually puts it 0.2 to 0.7 eV under the highest, and with nitrogen can put it further. Its conduction edge passes over up to as many empty levels that are spread over fewer than ten atoms.", "run_times": ["r²SCAN and HSE06 on the channel in our DFT code, 2 runs (3 to 12 atoms): 8 to 30 s each on 16 vCPUs (AMD EPYC, Intel Xeon).", "melt, quench and vibrations of the glass with PET-MAD, 6 runs (116 atoms): 1,840 to 1,941 s each on 4 vCPUs (AMD EPYC).", "r²SCAN relaxation of the glass in our DFT code, 6 runs (116 atoms): 172 to 366 s each on 16 vCPUs (AMD EPYC).", "levels of the glass in our DFT code, once with HSE06 and twice with dielectric-dependent PBE0, 6 runs (116 atoms): 298 to 775 s each on 16 vCPUs (AMD EPYC, Intel Xeon).", "melt and quench of the film with PET-MAD, 16 runs (128 atoms): 1,854 to 2,181 s each on 4 vCPUs (AMD EPYC).", "relaxation of the sheet on the film with PET-MAD and D3, 16 runs (164 atoms): 467 to 1,077 s each on 4 vCPUs (AMD EPYC).", "r²SCAN+rVV10 relaxation of the stack in our DFT code, 16 runs (164 atoms): 61 to 167 s each on 16 vCPUs (AMD EPYC, Intel Xeon)."]}